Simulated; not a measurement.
{"formula": "W2IrB2", "space_group": "Immm", "property": "orbital make-up of the electronic states", "method": {"name": "r²SCAN, with Löwdin's projections of the states", "program": "our DFT code", "known_error": "In our tests on 61 crystals, our DFT code and VASP agreed within 0.05 eV on a centre and 1 point on a share nine times in ten, but another choice of orbitals often changes a share by 10 to 60% of itself, and typically moves a centre by 0.1 eV, or by 0.3 for an early metal's d and 0.7 for a metal's p."}, "notes": ["Our DFT code projects the states on free atoms' orbitals, made orthogonal by Löwdin's method, and our own script averages over energy, so counts and shares are approximate.", "A shell's centre is the mean energy of the middle 80% of its filled states, over all its element's atoms, and its marks are the means around their 10% and 90% points. Its count includes its share of the bonds, so a formally empty shell has one too.", "Energies are from the Fermi level, and states are counted down to −12 eV, or −17 for W 5d and B 2p. A shell may have gaps between its marks, so its centre is a mean and needn't be a level. Weight in a distant band can pull a mark far out, and the centre too.", "Densities of states are of both spins, and are converged to about 5%, except beside narrow peaks and in dips. Those at the Fermi level are averaged over about 0.1 eV, so beside a steep edge they take in its tail.", "The rest of the states lies in shells that aren't named, such as most elements' outer s, or in no orbital, as between the atoms. Most metals' empty p shells aren't projected on, so their neighbours' counts and shares take in part of that weight.", "These states are calculated without spin–orbit coupling, which would split Ir 5d and W 5d."], "values": {"filled_shells": {"W 5d": {"electrons_per_atom": 4.9, "centre_eV": -3.88, "lower_mark_eV": -8.0, "upper_mark_eV": -0.9}, "Ir 5d": {"electrons_per_atom": 7.8, "centre_eV": -4.54, "lower_mark_eV": -7.5, "upper_mark_eV": -1.2}, "B 2p": {"electrons_per_atom": 2.6, "centre_eV": -5.76, "lower_mark_eV": -9.5, "upper_mark_eV": -2.3}}, "states_at_the_fermi_level_per_eV_per_atom": 0.36, "mean_states_per_eV_per_atom_in_ranges_from_the_fermi_level": {"−1.5 to 0 eV": 0.41, "−0.3 to 0 eV": 0.32, "0 to 0.3 eV": 0.36, "0 to 1.5 eV": 0.42}, "shares_at_the_fermi_level_percent": {"W 5d": 61, "Ir 5d": 27, "B 2p": 8, "the rest": 4}, "states_at_the_fermi_level_per_eV_per_atom_of_its_element": {"W 5d": 0.55, "Ir 5d": 0.48, "B 2p": 0.072}}, "structure": {"cell": {"a": 3.243, "b": 4.734, "c": 7.361}, "sites": [["W", "4i", 0, 0, 0.3057], ["Ir", "2b", 0, 0.5, 0.5], ["B", "4g", 0, 0.3118, 0]], "relaxed_in": "r²SCAN", "starting_structure": "a calculated one from the Alexandria database"}, "ground_state": {"method": "r²SCAN", "program": "our DFT code", "energy_above_hull_meV_per_atom": 56, "magnetic_order": "none"}, "notes_on_the_results": {"notes": ["Within 1.5 eV of the Fermi level the density of states, per eV and atom and averaged over about 0.1 eV, is highest (0.56) at −1.15 eV. Within 1.5 eV of the Fermi level it is lowest (0.31) at −0.20 eV."]}, "run_times": {"this_property": ["Our DFT code, r²SCAN single point with density of states (5 atoms, 13×13×13 k-mesh, 24×24×24 k-mesh for the density of states): 18 s on 16 vCPUs (AMD EPYC)."]}}